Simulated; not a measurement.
{"formula": "CaCoOsO6", "space_group": "P312", "property": "relaxed structure and formation energy", "method": {"name": "r²SCAN+U (U = 2.3 eV on Co)", "program": "dft", "known_error": "On oxides and halides with a U in our tests, it missed measured formation enthalpies by 0.03 eV per atom and volumes by 1% on average. Its competing phases and elements may have used any of our builds. Put on one zero, their energies agreed within 0.13 meV per atom in nine of ten, but about one magnetic run in fifty ended in another state."}, "notes": ["A learned potential took the relaxation's first steps, and DFT finished it. No distortion of lower symmetry was looked for, except any that an order of spins or orbitals brings, so the crystal may be unstable against one.", "The values with spin–orbit coupling rest on a further run, with no atom moved and the spins started along c. All the others leave it out.", "The hull is built from a list of measured and predicted phases of these elements, in the same method. Most of those were relaxed by a learned potential and then loosely by DFT, which in a few left the potential's cell as it was.", "The energies of the metals with a U, and of O₂, F₂ and Cl₂, each have a shift that is fitted to measured formation enthalpies.", "The formation energy is relative to fcc Ca, Co's fitted energy, hcp Os and O₂'s fitted energy.", "Our list of phases has no other structure of this formula, so none was compared.", "Its gap is called direct or indirect in the zone of the magnetic cell, which is twice as large as the crystal's primitive cell and folds its bands.", "The magnetic orders were compared without spin–orbit coupling, which is strong on Os, and can change which is lowest.", "r²SCAN+U can choose the wrong magnetic order, or give one to a crystal that really has none."], "caution": "Some of these results are doubtful; see the notes after them.", "structure": {"cell": {"a": 5.011, "c": 4.973}, "sites": [["Ca", "1a", 0, 0, 0], ["Co", "1d", "1/3", "2/3", 0.5], ["Os", "1f", "2/3", "1/3", 0.5], ["O", "6l", -0.0002, 0.3776, 0.7084]], "relaxed_in": "r²SCAN+U (U = 2.3 eV on Co)", "before_relaxation": {"source": "a calculated one from the Alexandria database", "space_group": "P312", "cell": {"a": 5.068, "c": 5.031}, "sites": [["Ca", "1a", 0, 0, 0], ["Co", "1d", "1/3", "2/3", 0.5], ["Os", "1f", "2/3", "1/3", 0.5], ["O", "6l", 0.0006, 0.3769, 0.7082]]}}, "values": {"formation_energy_eV_per_atom": -1.693, "energy_above_hull_meV_per_atom": 30, "band_gap_eV": 0.4, "gap_is_direct": false, "least_direct_gap_eV": 0.44, "density_g_per_cm3": 5.92, "volume_Å3_per_atom": 12.02, "magnetic_order": "antiferromagnetic", "kind_of_order_is_decided_in_this_method": true, "net_moment_μB_per_formula_unit": 0.0, "formation_energy_with_spin_orbit_eV_per_atom": -1.697, "band_gap_with_spin_orbit_eV": 0.34, "dimensions_of_bonding": 3, "is_polar": false, "nearest_neighbours_Å": {"Co–O": 1.88, "Os–O": 1.88, "Ca–O": 2.38}, "neighbours": {"Ca": "6 O at 2.38 Å [CaO₆ octahedron, angles 87 to 93°]", "Co": "6 O at 1.88 Å [CoO₆ octahedron, angles 79 to 96°]", "Os": "6 O at 1.88 Å [OsO₆ octahedron, angles 80 to 96°]", "O": "1 Os at 1.88 Å, 1 Co at 1.88 Å (Os–O–Co 100°) and 1 Ca at 2.38 Å"}, "shortest_distances_of_other_pairs_Å": {"Co–Os": 2.89, "Ca–Co": 3.81, "Ca–Os": 3.81}, "lowest_mixture_of_other_formulas": [{"formula": "OsO4", "space_group": "C2/c", "share_of_atoms": 0.37, "formation_energy_eV_per_atom": -1.141, "structure_is_from": "the Materials Project"}, {"formula": "Ca3OsO6", "space_group": "P2_1/c", "share_of_atoms": 0.37, "formation_energy_eV_per_atom": -2.594, "structure_is_by_analogy": true}, {"formula": "Co3O4", "space_group": "Fd-3m", "share_of_atoms": 0.259, "formation_energy_eV_per_atom": -1.309, "structure_is_from": "the Materials Project"}], "energy_above_that_mixture_meV_per_atom": 30}, "notes_on_the_results": {"notes": ["Through its 6 O, Ca shares corners with 6 Co and 6 Os. Through its 6 O, Co shares edges with 3 Os, and corners with 6 Ca. Through its 6 O, Os shares edges with 3 Co, and corners with 6 Ca.", "Occupations of the d shells' natural orbitals, out of 1 for each spin, with U = 2.3 eV on Co: Co, 0.99, 0.97 × 2, 0.35, 0.34 in both spins.", "The crystal has moments on Os, which has no U, and in our tests on such compounds the gap in r²SCAN+U was typically a third of HSE06's."]}, "run_times": {"relaxation_and_ground_state": ["The learned potential PET-OMat, first guess at the structure, which DFT may not use (9 atoms): 8 s on 4 vCPUs (Intel Xeon).", "r²SCAN+U single point, 2 runs (9 atoms, spin-polarised): 34 s (96 k-points) and 1.7 min (150 k-points, light settings) on 4 vCPUs (AMD EPYC).", "r²SCAN+U search for the lowest filling of the orbitals, 2 runs (9 atoms, 3×3×3 k-mesh, spin-polarised, light settings): 64 to 87 s each on 4 vCPUs.", "r²SCAN+U single point, 21 runs: from 4 s (9 atoms, 5×5×5 k-mesh, light settings) to 36 s (9 atoms, 96 k-points, spin-polarised) on 4 vCPUs, summing to 5.6 min.", "r²SCAN+U single point, 7 runs (spin-polarised): from 13 s (18 atoms, 96 k-points, light settings) to 44 s (36 atoms, 48 k-points, light settings) on 16 vCPUs, summing to 3.0 min.", "r²SCAN+U relaxation (9 atoms, 6×6×6 k-mesh, spin-polarised, 6 steps): 23 s on 16 vCPUs (Intel Xeon).", "r²SCAN+U single point with band energies, 3 runs (18 atoms, spin-polarised): from 39 s (256 k-points, bands at 185 k-points) to 52 s (256 k-points, bands at 41 k-points) on 16 vCPUs, summing to 2.3 min.", "r²SCAN+U+SOC single point with band energies (18 atoms, 72 k-points, bands at 13 k-points): 16 s on 16 vCPUs (AMD EPYC).", "Together these used 2.3 vCPU-hours."]}}